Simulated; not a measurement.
{"formula": "RuP3O9", "space_group": "C2/c", "property": "surface energy and band edges", "of": {"face": "(1 1 0)", "terminations": ["O, with P at 0.24 Å, O at 0.51 Å and 2 O at 0.82 Å beneath it as cut", "O, with 2 O at 0.16 Å beneath it as cut"]}, "method": {"name": "r²SCAN on a slab, with HSE06 for the band edges that are marked so", "program": "dft"}, "notes": ["The cut breaks 5.1 P–O (1.49 to 1.58 Å) and 3.4 Ru–O (2.01 Å) bonds per nm², for the two new faces together.", "The slab's two sides differ, so its energy and stress are their means, and any pair of numbers is in the order of the terminations.", "The slab is bare and stoichiometric. A learned potential (PET-OMat) chose its cut and starting positions, from which r²SCAN relaxed it, with its middle held.", "The remaining notes are on the crystal's structure and ground state.", "A real form can lie above another if it is made at high pressure or temperature. DFT can also misrank two forms, as r²SCAN puts rutile above anatase, and hcp Co above bcc.", "r²SCAN can choose the wrong magnetic order, or give one to a crystal that really has none."], "caution": "Some of these results are doubtful; see the notes after them.", "values": {"mean_surface_energy_J_per_m2": null, "ionisation_energy_eV": null, "electron_affinity_eV": null}, "structure": {"cell": {"a": 13.214, "b": 6.513, "c": 9.399, "beta": 126.77}, "sites": [["Ru", "4c", 0.25, 0.25, 0], ["P", "4e", 0, 0.4512, 0.25], ["P", "8f", 0.1141, 0.0947, 0.1809], ["O", "4a", 0, 0, 0], ["O", "8f", 0.0574, 0.3095, 0.1791], ["O", "8f", 0.0999, 0.4304, 0.9105], ["O", "8f", 0.1358, 0.0244, 0.8333], ["O", "8f", 0.2259, 0.1272, 0.1816]], "relaxed_in": "r²SCAN", "starting_structure": "a calculated one from the Materials Project", "slab": {"atoms": 156, "thickness_A": 16.6, "surface_cell": {"a": 9.4, "b": 12.52, "gamma": 83.2}}}, "ground_state": {"method": "r²SCAN", "program": "dft", "energy_above_hull_meV_per_atom": 16, "magnetic_order": "antiferromagnetic"}, "notes_on_the_results": {"notes": ["The slab, or the cell that it's set against, may not have kept the crystal's state of spins and orbitals, since the slab has under a quarter of that cell's gap. So its figures are unreliable, and none is given as a value.", "The remaining notes are on the crystal's structure and ground state.", "The crystal lies 16 meV per atom above another structure of this formula, one from the Materials Project in space group P-1.", "Without a U, the gap in r²SCAN of a compound with moments on an open d shell can be several times too narrow.", "The ground state leaves out spin–orbit coupling, which is strong on Ru, and can change or remove the moments, and with them the order and any gap."], "on_the_method": {"known_error": "None applies, since it gives no value."}}, "run_times": {"this_property": ["The learned potential PET-OMat, first guess at the structure, which DFT may not use (52 atoms): 13 s on 4 vCPUs (AMD EPYC).", "The learned potential PET-OMat, screening and relaxations of candidate slabs, 6 runs: from 10 s (at most 96 atoms) to 28 min (at most 200 atoms, 13 faces) on 16 vCPUs, summing to 43 min.", "r²SCAN single point, 24 runs (spin-polarised): from 38 s (52 atoms, 75 k-points) to 28 min (156 atoms, 30 k-points, cell with vacuum) on 16 vCPUs, summing to 3.4 h.", "r²SCAN single point, 4 runs (156 atoms, 45 k-points, spin-polarised, cell with vacuum): 16 to 20 min each on 32 vCPUs (Intel Xeon), summing to 70 min.", "r²SCAN relaxation in a fixed cell, 14 runs (spin-polarised, cell with vacuum): from 4.4 min (104 atoms, 6 k-points, 11 steps) to 29 min (156 atoms, 18 k-points, 13 steps) on 16 vCPUs, summing to 2.8 h.", "HSE06 single point with band energies (52 atoms, 12 k-points, bands at 1 k-point, spin-polarised): 39 s on 32 vCPUs (AMD EPYC).", "r²SCAN single point with band energies, 5 runs (spin-polarised): from 14 s (52 atoms, 12 k-points, bands at 1 k-point) to 36 min (156 atoms, 30 k-points, bands at 14 k-points, cell with vacuum) on 16 vCPUs, summing to 93 min.", "HSE06 single point, 4 runs (104 atoms, spin-polarised, cell with vacuum): from 12 min (6 k-points) to 15 min (8 k-points) on 32 vCPUs (AMD EPYC), summing to 54 min.", "Together these used 203 vCPU-hours.", "These runs were for 6 cuts of its faces together."]}}